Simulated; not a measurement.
{"formula": "La3CoAlS7", "space_group": "P6_3", "property": "pair of antisites", "of": {"defect": "two of Al, Co and La on each other's sites", "charge": 0}, "method": {"name": "r²SCAN supercell, relaxed in a fixed cell", "program": "dft", "known_error": "It wasn't checked against measurement; in our tests larger cells changed it by up to 0.52 eV, and may change it by more where the two atoms aren't neighbours or leave their sites."}, "notes": ["Only the neutral defect was calculated, though in a crystal with a gap a charged one may cost less.", "The remaining notes are on the crystal's structure and ground state.", "r²SCAN can choose the wrong magnetic order, or give one to a crystal that really has none."], "caution": "Some of these results are doubtful; see the notes after them.", "values": {"energy_to_exchange_two_nearby_atoms_eV": null}, "structure": {"cell": {"a": 10.153, "c": 6.127}, "sites": [["La", "6c", 0.1438, 0.3742, 0], ["Co", "2a", 0, 0, 0.292], ["Al", "2b", "1/3", "2/3", 0.4225], ["S", "2b", "1/3", "2/3", 0.7845], ["S", "6c", 0.0891, 0.2271, 0.5612], ["S", "6c", 0.1003, 0.5792, 0.2786]], "relaxed_in": "r²SCAN", "starting_structure": "a calculated one from the Materials Project"}, "ground_state": {"method": "r²SCAN", "program": "dft", "energy_above_hull_meV_per_atom": 7, "magnetic_order": "antiferromagnetic"}, "notes_on_the_results": {"notes": ["Those differ slightly, which adds to the error of any difference between the runs, and can by itself fail a check.", "Its energy isn't settled. It changes the moments of atoms over 5.1 Å away by up to 2.5 μB, so the supercell has left the crystal's magnetic state. In a supercell of 96 atoms that repeats every 10.2 Å, the calculation gave 0.83 eV for the exchange of Al–Co (5.91 Å). Relaxed again without the swap, the supercell stays 0.18 eV above the undistorted crystal, so the swap is set against the undistorted one, with only 0.05 eV taken off for that. The cell's net moment changed by 4.00 μB. A lone swap's energy in this crystal may be very different, so nothing here counts as a value. A learned potential (PET-OMat) gave DFT its first guess.", "The remaining notes are on the crystal's structure and ground state.", "In its magnetic order, a distortion shifts atoms by up to 0.04 Å, which is averaged out in the structure that is given.", "Without a U, the gap in r²SCAN of a compound with moments on an open d shell can be several times too narrow."]}, "run_times": {"this_property": ["The learned potential PET-OMat, relaxations of a supercell with an antisite pair (96 atoms, 14 defect positions): 2.4 min on 16 vCPUs (Intel Xeon).", "r²SCAN relaxation in a fixed cell, 4 runs (96 atoms, 9 k-points, spin-polarised): from 17 min (2 steps) to 62 min (12 steps) on 16 vCPUs, summing to 2.6 h.", "r²SCAN relaxation in a fixed cell (96 atoms, 9 k-points, spin-polarised, 18 steps): 3.7 h on 32 vCPUs (AMD EPYC).", "r²SCAN single point (96 atoms, 9 k-points, spin-polarised): 4.6 min on 32 vCPUs (Intel Xeon).", "r²SCAN single point, 10 runs (96 atoms, spin-polarised): from 6.3 min (9 k-points) to 42 min (32 k-points) on 16 vCPUs, summing to 2.5 h.", "r²SCAN single point, 5 runs (spin-polarised): from 23 s (48 atoms, 18 k-points) to 4.0 min (96 atoms, 32 k-points) on 16 vCPUs (AMD EPYC), summing to 11 min.", "r²SCAN relaxation in a fixed cell, 4 runs (96 atoms, 9 k-points, spin-polarised): from 2.5 min (7 steps) to 3.7 min (8 steps) on 16 vCPUs (AMD EPYC), summing to 12 min.", "r²SCAN relaxation in a fixed cell, with its SCF unconverged (96 atoms, 9 k-points, spin-polarised, 4 steps): 52 min on 16 vCPUs (AMD EPYC).", "Together these used 225 vCPU-hours.", "Its runs, timed or not, include those on the perfect crystal."]}}